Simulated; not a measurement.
{"formula": "BiCd2SbO6", "space_group": "R3", "property": "spin–orbit splittings at the band edges", "method": {"name": "r²SCAN with spin–orbit coupling", "program": "dft", "known_error": "In our tests on 11 semiconductors with no atom heavier than tellurium, r²SCAN's split-off energies were typically 5% under the measured ones (in Carrier and Wei, arXiv:cond-mat/0403409), while its gaps are usually too narrow, and its spin splittings have had only one test against measurement (Sakano et al., arXiv:1205.3005)."}, "notes": ["The bands, and so the gap, were made self-consistent with spin–orbit coupling, with no atom moved.", "Coordinates of k are in the reciprocal axes of the conventional cell.", "The remaining notes are on the crystal's structure and ground state.", "With spin–orbit coupling a gap in r²SCAN is usually too narrow, so it needn't be nearer the real one than the gap without."], "structure": {"cell": {"a": 5.663, "c": 14.912}, "sites": [["Bi", "3a", 0, 0, 0], ["Cd", "3a", 0, 0, 0.2191], ["Cd", "3a", 0, 0, 0.7314], ["Sb", "3a", 0, 0, 0.5125], ["O", "9b", 0.0121, 0.7299, 0.5994], ["O", "9b", 0.0492, 0.3489, 0.1119]], "relaxed_in": "r²SCAN", "starting_structure": "a calculated one from the Alexandria database"}, "values": {"r²SCAN_gap_without_the_coupling_eV": 2.57, "r²SCAN_gap_with_the_coupling_eV": 2.39, "valence_top_at": "zone-boundary point k = (0, 0.5, 1)", "conduction_bottom_at": "near k = (0.01, 0, 1.48)", "valence_spin_splitting_meV": 0, "valence_spin_splitting_coefficient_α_eV_Å": "under 0.05", "conduction_spin_splitting_meV": 5, "conduction_spin_splitting_coefficient_α_eV_Å": 0.19}, "ground_state": {"method": "r²SCAN", "program": "dft", "energy_above_hull_meV_per_atom": 25, "magnetic_order": "none"}, "notes_on_the_results": {"notes": ["Without the coupling, neither edge is a threefold level that lies clear of the other bands, so no split-off energy is given.", "Spins at the valence edge: the band's two branches lie within 1 meV of each other. Near the zone-boundary point k = (0, 0.5, 1) they have no splitting that is linear in k, or one with a coefficient under 0.05 eV Å. The fit gives about 0.043, which is too small to be resolved here.", "Spins at the conduction edge: the band's two branches lie 5.0 meV apart. The edge lies 0.016 Å⁻¹ from the zone-boundary point k = (0, 0, 1.5), where time reversal makes them meet, and under 1 meV lower than the band there. Near that point they part by 2αk, with a linear coefficient α of 0.19 eV Å across [0 0 1] and next to nothing along it. The spins circle round the point at right angles to k, in Rashba's pattern. Their component along any one axis makes up at most 49% of their squared length, with each direction of k weighted by its splitting squared. Rashba's pattern makes up 97% of the spins' squared length, with the same weights.", "The remaining notes are on the crystal's structure and ground state.", "Without spin–orbit coupling, a wide gap in r²SCAN of an oxide of Bi is typically within about 10% of the measured edge of absorption."]}, "run_times": {"this_property": ["r²SCAN+SOC single point with band energies (10 atoms, 4×4×4 k-mesh, with a search for the band edges over many further k-points): 10 s on 16 vCPUs (AMD EPYC)."]}}